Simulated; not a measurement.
{"formula": "LuPO4", "space_group": "I4_1/amd", "property": "the elastic constants, and the bulk, shear and Young's moduli", "method": {"name": "small strains, starting from the crystal as relaxed in MS2", "program": "VASP 6.6.1", "run_in": "MS2", "as_run": ["VASP strained the relaxed crystal, in MS2."], "by_quantity": ["bulk modulus: MS2, Hill's mean"], "in_general": "The cell is strained slightly along each independent direction, its atoms are relaxed, and the elastic constants are read from the stresses, in the ground state's own method and magnetic order. The moduli are Hill's means for a dense polycrystal at 0 K. They say how a perfect crystal gives at first, and nothing of when it yields or breaks. Our DFT code, VASP or ABINIT gives the forces and stresses, and our own scripts fit the constants to them. Outside our DFT code they also relax the atoms, and they correct VASP's stress for its cutoff."}, "notes": ["VASP strained the relaxed crystal, in MS2."], "caution": "Some of these results are doubtful; see the notes after them.", "values": {"bulk_modulus_in_GPa": 165, "shear_modulus_in_GPa": 73, "Young's_modulus_in_GPa": 191}, "structure": {"origin_choice": 2, "cell": {"a": 6.81, "c": 5.94}, "sites": [["Lu", "4a", 0, 0.75, 0.125], ["P", "4b", 0, 0.25, 0.375], ["O", "16h", 0, 0.0738, 0.2124]], "relaxed_in": "MS2", "starting_structure": "a measured one from the Crystallography Open Database"}, "notes_on_the_results": {"notes": ["Elastic constants in GPa (atoms relaxed under strains of about 1%, x along a and y in the plane of a and b): C₁₁ = 300, C₁₂ = 33.9, C₁₃ = 114, C₃₃ = 407, C₄₄ = 83.7, C₆₆ = 22.4.", "A polycrystal, by Hill's mean: bulk modulus 165 GPa, shear modulus 73.2 GPa, Young's modulus 191 GPa, Poisson's ratio 0.31. The crystal is so anisotropic that the mean is only a rough guide, since Reuss's and Voigt's bounds put the shear modulus between 58.6 and 87.7 GPa."]}, "run_times": {"this_calculation": ["The learned potential PET-OMat, finite-difference Hessian to precondition DFT's relaxation, 4 runs (12 atoms): 14 to 15 s each on 4 vCPUs (AMD EPYC), summing to 57 s.", "VASP, MS2 relaxation in a fixed cell for the elastic constants, 4 runs (12 atoms, 5×5×5 k-mesh): from 4.6 min (3 steps) to 12 min (4 steps) on 16 vCPUs, summing to 28 min.", "Together these used 7.6 vCPU-hours."]}}